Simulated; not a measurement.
{"formula": "Ca2GeBr6", "space_group": "P-31m", "property": "lattice thermal conductivity", "of": {"temperature_K": 600}, "method": {"name": "the phonons' Boltzmann equation with three-phonon, four-phonon and isotope scattering, and wave-like tunnelling between branches, on forces from r²SCAN+rVV10", "program": "The DFT code, phono3py 4.13 and FourPhonon 1.3, with our own scripts for the force constants", "known_error": "In our tests near 300 K, some in PBEsol, crystals that were too anharmonic for this method or had imaginary modes came out at 0.3 to 4 times the measured value."}, "notes": ["The crystal is taken as perfectly ordered, and any mixing of its elements on one kind of site, as in a solid solution, would usually lower the conductivity, and greatly if their masses differ widely.", "Wavevectors q are in the reciprocal axes of the conventional cell.", "The remaining notes are on the crystal's structure and ground state.", "The gap of a halide in r²SCAN+rVV10 is typically 25 to 35% too narrow, by our tests."], "caution": "Some of these results are doubtful; see the notes after them.", "structure": {"cell": {"a": 7.189, "c": 6.266}, "sites": [["Ca", "2c", "1/3", "2/3", 0], ["Ge", "1a", 0, 0, 0], ["Br", "6k", 0.3263, 0, 0.2505]], "relaxed_in": "r²SCAN+rVV10", "starting_structure": "a calculated one from the Alexandria database"}, "values": {"conductivity_W_per_m_K": null}, "ground_state": {"method": "r²SCAN+rVV10", "program": "dft", "energy_above_hull_meV_per_atom": 6, "magnetic_order": "none"}, "notes_on_the_results": {"notes": ["The conductivity isn't settled, since in displacements as large as thermal motion's at 600 K the cubic forces are 35.3% of the harmonic ones, and we trust force constants of the lattice at rest only up to 30%. The fitted force constants give no imaginary phonon.", "Its phonons' widths are on average 9.6% of their frequencies, where we trust this perturbation theory only up to 8%. Without four-phonon scattering, whose calculated rates are unsure once they are so high, the mean width would be 6.1%. Much of the heat would pass by tunnelling between modes, which this method overestimates in a crystal of weakly bound layers, chains or molecules. The solution itself came to 0.72 W/(m K), as a mean over directions. That and the figures below may be far off, and count as no values. In our tests, crystals that were too anharmonic mostly came out at 0.4 to 0.9 times their measured conductivities, but CuI at 4 times. The force constants were fitted to the forces in 100 randomly displaced supercells, with Born charges found by perturbation theory with r²SCAN.", "By direction, the solution came to 0.94 W/(m K) in the plane of a and b, and 0.28 along c. The lowest isn't settled, since much of it is tunnelling between modes, which this method overestimates across weakly bound layers or chains.", "The heat capacity is 1.32 MJ/(m³ K). In displacements as large as classical thermal motion's, the cubic forces are 35% of the harmonic ones. The strongest bonds set that figure, which says little of a loosely held atom. Over all the modes, most of which carry little heat, the phonons' widths are on average 9.6% of their frequencies, and would be 6.1% without four-phonon scattering. Four-phonon collisions make 24% of the scattering of those that carry the heat.", "Half of the heat is carried by phonons below 32 cm⁻¹, and nine tenths below 75, in a spectrum that reaches 252 and whose widest gap runs from 154 to 174. Half is carried by free paths of over 5.8 nm, in modes that hold 2.3% of the heat capacity. Half is carried by phonons that are faster than 1.7 km/s, and half by those that live longer than 3.3 ps. These medians follow whichever modes still carry the heat, so more scattering can raise them.", "By frequency, in steps of 20 cm⁻¹ from zero, the shares of the heat are 27, 33, 22, 10, 2 and 2%, with 5% above 120. By branch, counted from the lowest at each wavevector, the first 6 carry 19, 26, 21, 5, 10 and 5%, and the other 21 together 15%.", "These are the 8 modes with the largest shares of the heat on this mesh of 1,331 wavevectors, each with its number of equivalent wavevectors, its frequency, speed and lifetime, and their joint share: branch 3 at q = (1/11, 0, 0), ×6, 16 cm⁻¹, 3.3 km/s, 17 ps, 4.3%; branch 2 at q = (1/11, 0, 1/11), ×12, 11 cm⁻¹, 1.8 km/s, 23 ps, 3.1%; branch 3 at q = (1/11, 0, 1/11), ×12, 18 cm⁻¹, 3.0 km/s, 7.4 ps, 2.8%; branch 2 at q = (1/11, 0, 0), ×6, 10 cm⁻¹, 2.1 km/s, 26 ps, 2.7%; branch 1 at q = (1/11, 0, 1/11), ×12, 11 cm⁻¹, 1.7 km/s, 17 ps, 2.0%; branch 1 at q = (1/11, 0, 2/11), ×12, 13 cm⁻¹, 1.9 km/s, 12 ps, 1.4%; branch 3 at q = (1/11, 1/11, 0), ×6, 28 cm⁻¹, 3.3 km/s, 5.9 ps, 1.1%; branch 2 at q = (2/11, −1/11, 1/11), ×6, 16 cm⁻¹, 1.9 km/s, 19 ps, 1.1%. The modes nearest Γ also stand for the longer waves that the mesh misses, so their shares, and those of the lowest frequencies, depend on the mesh. The four-phonon rates are sampled at random, so the lifetime and share of a mode that is scattered mostly that way can be far off.", "It would be 27% higher without four-phonon scattering, the same with one isotope of each element, and 2% lower by relaxation times, which treat every collision as resisting the flow. Tunnelling between modes gives 28% of it, or 0.20 W/(m K), which is left out of the shares of the heat above. Our own correction for the longest sound waves, which phono3py's mesh samples poorly, gives 5% of the conductivity. In grains of 100 nm, whose walls scatter every phonon, it is 0.66 W/(m K), or 92% as much. That includes 0.20 W/(m K) of tunnelling, which was calculated again with the walls' scattering added to the modes' widths. Of the heat in those grains, tunnelling aside, half is carried below 35 cm⁻¹ and nine tenths below 80, and the lowest three branches carry 63%. Tunnelling isn't calculated again for the mean values without four-phonon scattering and with one isotope of each element, but is held at 0.20 W/(m K).", "By the fitted force constants, the lowest optical mode at Γ is 39 cm⁻¹, with 74% of its kinetic energy on Br and 26% on Ca; and the lowest mode of the waves that double the cell, at A, is 21 cm⁻¹, moving the atoms mostly perpendicular to c, with 74% of its kinetic energy on Br, 13% on Ge and 13% on Ca. Under 40 cm⁻¹ the fit can be off by tens of cm⁻¹, and can hide a weak instability. A mode can be low because its atoms are heavy, so these shares needn't show which atom is held most loosely.", "At 600 K its phonons are strongly damped. Heat then also shifts their frequencies, which is left out, and can change the value by a third or more.", "A separate calculation of its harmonic spectrum, by frozen waves, found no imaginary mode at its own wavevectors."]}, "run_times": {"this_property": ["Drawing of randomly displaced supercells: 1 s on 4 vCPUs (Intel Xeon).", "r²SCAN+rVV10 single point, 68 runs: from 8 s (27 atoms, 2 k-points) to 32 s (36 atoms, 4 k-points) on 4 vCPUs (Intel Xeon), summing to 22 min.", "r²SCAN+rVV10 single point, 36 runs: from 4 s (27 atoms, 2×2×2 k-mesh) to 20 s (45 atoms, 2×2×2 k-mesh) on 16 vCPUs, summing to 6.5 min.", "r²SCAN DFPT permittivity and Born charges with their ground state (9 atoms, 4×4×4 k-mesh, further k-points of its own for the field's response): 11 s on 16 vCPUs (Intel Xeon).", "phono3py and FourPhonon, phonon Boltzmann transport with three-phonon scattering and randomly sampled four-phonon processes, after a fit of force constants to given forces (9 atoms, 1,331 three-phonon q-points): 4.5 min on 16 vCPUs (AMD EPYC).", "Together these used 4.5 vCPU-hours."]}}